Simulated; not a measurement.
{"property": "adsorption energy", "adsorbate": "N2H4", "adsorbate_name": "hydrazine", "adsorbate_formula": "H4N2", "surface": "bare NiAl(110)", "series": ["Adsorption of N2H4 on bare silicides and aluminides, changing the compound"], "definition": "The energy of the slab with one adsorbate, less those of the relaxed clean slab and the free adsorbate, so that a negative one means binding. It has no zero-point, thermal or spin–orbit term.", "method": "Plane-wave PAW DFT, with a dipole correction and Gaussian smearing of 0.2 eV, extrapolated to none. r²SCAN+rVV10 relaxed the slabs at a cutoff of 570 eV with a shifted 2×2 mesh, and their energies are single points with a Γ-centred 3×3 mesh. rev-vdW-DF2, vdW-DF2 and RPBE each relaxed the lowest structure and its references again, with no search of its own (so a looser form may be lower in it) and with the slab scaled to its own lattice, at 510 eV (570 for vdW-DF2). The free adsorbate is in a box, at Γ with 0.01 eV of smearing. The DFT code's cutoffs are the middle of a smooth edge, and its single points have its search for lower electronic states. The slab's runs have no spin.", "slab": "The slab was cut from the bulk crystal, with 4 atomic layers. The lowest 2 are held at the bulk's places. Its cell has 32 Ni and 32 Al, and one adsorbate on one side, which is 1.08 per nm².", "search": "The learned potential PET-MAD with D3 and another learned potential proposed poses from 208 starts and 48 further moves. DFT took a few steps in 10 trials, and went on to relax 4. The search was for the whole molecule, and didn't look for its reactions, whose products may lie much lower. Starts were put in contact, so a barrier may lie between the gas and a structure here.", "known_errors": "Against 16 measured energies of NH₃ and small organic molecules on Cu, Ag, Au and Pt, r²SCAN+rVV10 failed our check. It missed them by 0.22 eV on average (31% of their mean), always binding too strongly, and changes between like cases by 0.22 eV (42%). The other methods' errors in the energies were 11% in rev-vdW-DF2, 34% in vdW-DF2 and 55% in RPBE (4 cases). Against the RPA on its own structures, on Cu, Ru, Mo and TiN, r²SCAN+rVV10 bound molecules more strongly by 0.42 eV on average (44%, in 38 cases), and atoms and radicals by 0.45 eV (12%, in 17). rev-vdW-DF2 did so by 21% and 13%. In 70 random cases, two searches that were at least as thorough as this one differed by over 0.05 eV in five (by up to 1.2 eV, or about 50%), and in a sixth only one of them found a minimum with the molecule whole. So a lower structure is missed in a few per cent or more. In 25 cases, 1.3 to 2 times the area moved the energy by 0.02 eV on average (1%), and 0.19 at most. On ten metallic faces two more held layers moved CO's and O's energies by 0.06 eV on average (2%), and by 0.13 at most.", "adsorption_energy_eV": {"r²SCAN+rVV10": -1.18, "rev-vdW-DF2": -1.07, "vdW-DF2": -0.8, "RPBE": -0.58}, "agreement": "The 4 functionals agree on the sign. They span 0.60 eV, or 51% of r²SCAN+rVV10's value.", "log10_of_the_desorption_rate_per_s": {"about": "Only an estimate, which takes the binding energy for the barrier. Its prefactor of 1e15 per second is assumed, and could be off by two or three powers of ten. Each 0.1 eV of error in the energy is about another, and r²SCAN+rVV10 mostly binds too strongly, so the true rate is probably higher, and may lie outside the range. A reaction may come first.", "150 °C": {"r²SCAN+rVV10": 1, "range_over_the_functionals": [1, 8]}, "300 °C": {"r²SCAN+rVV10": 5, "range_over_the_functionals": [5, 10]}}, "in_r²SCAN+rVV10": {"geometry": {"about": "A bond here is a distance within 0.4 Å of the sum of two covalent radii, or 0.3 Å with H.", "binding": "1 of its N is bonded to 1 Al of the surface.", "bonds_to_the_surface": {"adsorbate N (which had bonds to 2 H and 1 N) to surface Al": {"ang": [2.06], "bond_index_ICOBI": [0.42]}}, "height_of_its_lowest_N_over_the_outermost_Al_and_Ni_ang": 2.32, "its_most_changed_bonds_free_and_adsorbed_ang": {"N–N": [[1.434, 1.465]], "N–H": [[1.011, 1.023], [1.011, 1.02], [1.015, 1.023], [1.015, 1.02]]}, "angles_free_and_adsorbed_deg": {"at its bonded N": [[107.2, 107.5, 111.8], [104.7, 106.6, 106.8]]}, "largest_move_in_the_slab_but_for_H_ang": {"Al": 0.16}, "shortest_distance_to_its_periodic_images_ang": 7.1}, "parts_of_the_energy_eV": {"straining_the_slab": 0.08, "straining_the_adsorbate": 0.13, "joining_the_two_in_those_shapes": -1.39}, "rVV10's_term_within_the_whole_eV": -0.2, "bader_charges_e": {"net_on_the_adsorbate's_atoms": -0.07, "at_its_closest_bonds_before_and_after": {"adsorbate N (which had bonds to 2 H and 1 N)": [-0.69, -0.94], "surface Al": [1.51, 1.84]}}, "dipole_of_the_free_adsorbate_debye": 1.91, "work_function_clean_and_covered_eV": [4.87, 4.33], "vibrations": {"about": "Harmonic and unscaled. The slab is fixed but for atoms bonded to the adsorbate (unless 6.5 or more times as heavy as their partner), so some modes are partly the slab's. The zero-point change is with all of it fixed. The adsorbed list has only modes with over 12% of their kinetic energy on the adsorbate. Modes against the surface are rough, and those under 100 cm⁻¹ aren't listed.", "free_per_cm": [3555, 3549, 3451, 3439, 1686, 1671, 1332, 1302, 1119, 990, 799, 427], "adsorbed_per_cm": [3472, 3420, 3399, 3354, 1665, 1607, 1476, 1253, 1127, 1126, 931, 567, 430, 281, 227, 218, 134, 118], "change_of_zero_point_energy_on_adsorption_eV": 0.07}, "other_relaxed_structures": [{"binding": "1 of its N is bonded to 1 Al of the surface.", "closest_bonds": ["adsorbate N (which had bonds to 2 H and 1 N) to surface Al, 2.07 Å"], "energy_from_the_same_zero_eV": -1.14}, {"binding": "2 of its N are each bonded to 1 Al of the surface.", "closest_bonds": ["adsorbate N (which had bonds to 2 H and 1 N) to surface Al, 2.19 Å", "adsorbate N (which had bonds to 2 H and 1 N) to surface Al, 2.19 Å"], "energy_from_the_same_zero_eV": -1.13}], "structure": {"about": "In Å, from the slab's nearest atom, with z along the outward normal.", "cell_ang": [[11.43, 0.0, 0.0], [-5.715, 8.082, 0.0], [0.0, 0.0, 23.0]], "adsorbate": ["N 0.00 -0.11 2.06", "N 0.05 1.14 2.83", "H 0.78 -0.68 2.37", "H -0.84 -0.61 2.37", "H -0.71 1.70 2.45", "H 0.88 1.62 2.46"], "nearest_atoms_of_the_slab": ["Al 0.00 0.00 0.00", "Ni 1.44 2.03 -0.38", "Ni -1.44 2.02 -0.38", "Ni 1.45 -2.03 -0.38", "Ni -1.45 -2.03 -0.38", "Al -2.87 0.00 -0.19", "Al 2.87 0.00 -0.19", "Al 0.00 4.03 -0.17", "Al 2.86 4.04 -0.17", "Al -2.86 4.04 -0.16"]}}, "as_the_other_functionals_relaxed_it": {"rev-vdW-DF2": {"lattice_longer_by_percent": 0.8, "bond_from_its_N_to_Al_ang": 2.08}, "vdW-DF2": {"lattice_longer_by_percent": 2.8, "bond_from_its_N_to_Al_ang": 2.13}, "RPBE": {"lattice_longer_by_percent": 2.1, "bond_from_its_N_to_Al_ang": 2.13}}, "orbital_levels_from_the_vacuum_eV": {"about": "An empty level within 1.2 eV of the vacuum is left out.", "r²SCAN+rVV10": {"free_adsorbate": {"highest_filled": -6.03}}}, "runs_below": "They are those on the slab with its adsorbate, and any that ran out of memory. The references' had like inputs, and are left out with their warnings. The first steps were stopped after six on purpose, which the DFT code can call a failure.", "run_times": ["relaxations with a learned potential, and not DFT (70 atoms): 20 s on one shared H100.", "search for poses with the learned potential PET-MAD-S 1.6.0 and D3 (70 atoms): 820 s on 16 vCPUs (AMD EPYC).", "r²SCAN+rVV10 first steps from several poses in the DFT code, 3 runs (70 atoms): 171 to 333 s each on 8 vCPUs (AMD EPYC).", "r²SCAN+rVV10 forces at displaced structures, for vibrations, in the DFT code (70 atoms): 1,397 s on 8 vCPUs (AMD EPYC).", "r²SCAN+rVV10 single point, 4 runs (70 atoms): 154 to 280 s each on 8 vCPUs (AMD EPYC).", "rev-vdW-DF2 relaxation (70 atoms): 125 s on 8 vCPUs (AMD EPYC).", "rev-vdW-DF2 single point (70 atoms): 56 s on 8 vCPUs (AMD EPYC).", "vdW-DF2 relaxation (70 atoms): 154 s on 8 vCPUs (AMD EPYC).", "vdW-DF2 single point (70 atoms): 77 s on 8 vCPUs (AMD EPYC).", "RPBE relaxation (70 atoms): 115 s on 8 vCPUs (AMD EPYC).", "RPBE single point (70 atoms): 56 s on 8 vCPUs (AMD EPYC)."]}